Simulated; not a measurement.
{"defect": "a dangling bond on Si, backed by two Si and one O", "passivant": "Br", "place": "0.8 Å into the Si₀.₇₅Ge₀.₂₅ from interface 2, strained Si₀.₇₅Ge₀.₂₅(001) under SiO₂", "stack": "SiO₂ on strained Si₀.₇₅Ge₀.₂₅(001)", "series": ["one dangling bond's passivants (at H111, a dangling bond on Si, backed by two Si and one O) in a stack of SiO₂ on strained Si₀.₇₅Ge₀.₂₅(001), by the passivant", "Br on the dangling bonds in a stack of SiO₂ on strained Si₀.₇₅Ge₀.₂₅(001)"], "model": "The clean cell has 208 atoms and is 10.9 × 10.9 Å in the plane. It repeats 18 Å of Si₀.₇₅Ge₀.₂₅ and 12 Å of amorphous SiO₂, with no vacuum. In the plane the Si₀.₇₅Ge₀.₂₅ has r²SCAN's lattice constant of Si (a = 5.444 Å). The alloy is ordered, but its atoms that bond to the film's anions are all Si, and so are those that bear H. Its band edges are those of a 16-atom cell of another order, which in r²SCAN lay within 0.06 eV (about 10% of the gap) of the mean of six random 64-atom ones. The film is one small, fully bonded network of about 2.2 g/cm³, which stands in for the glass. The channel's atoms with one, two and three bonds to O number 2, 5 and 2 at interface 1, and 2, 5 and 0 at interface 2. The cell has the bonds of a model of SiO₂ on Si(001). That is one of 48 networks that were annealed by switching bonds under a model of springs, with six H atoms on chosen sorts of site. The learned potential PET-MAD relaxed the lowest, and r²SCAN chose among eight for a low energy, a clean gap, a small field in the channel and a usual density. The cell was aged until 47 anneals and pushes with PET-MAD proposed nothing that r²SCAN put 0.01 eV lower. r²SCAN then relaxed its atoms and its period. A real interface has many local structures, and this is only one. The disorder of so small a cell leaves a built-in field of about 0.5 V/nm in the film, in HSE06, which shifts its levels with depth. The alloy's order has two planes of pure Si and two of half Ge in turn, which a trend with depth will follow. The three planes beside interface 2 have no Ge.", "method": "Plane-wave PAW DFT in our DFT code, with waves that fade out about a cutoff of 510 eV and end at 561, the one k-point (¼, ¼, ¼) and 0.01 eV of Gaussian smearing. The meta-GGA r²SCAN and the screened hybrid HSE06 each relaxed all the atoms, at a fixed lattice. The learned potential PET-MAD, which knows no charge, relaxed 11 starts of the bare defect and 40 with the passivant, and proposed their forms. Rough neutral single points, and then the relaxed states' orbitals, suggested which charges could be stable with the Fermi level between about -1.6 and 2.5 eV on HSE06's scale below. No charge past ±4 was tried, nor past ±2 in a cell that differs from the clean one only by an O atom or an added H. r²SCAN relaxed the likeliest forms, and any that were built by rule, with the charge +1, 0 or −1 when bare and 0 with the passivant. In each charge that the passivated one held, it also relaxed any new form among the lowest two that another learned potential found from those forms and 32 or more distortions. For the passivated defect that search had two rounds, whose starts and forms are counted together, repeats included. The second had more and other distortions, and handed up to twice as many forms to r²SCAN. HSE06 relaxed the lowest of them, and further starts. Each charge's lowest state was then solved again with a free spin and a search for lower electronic states. A charge counts only if it stays at the defect, and its periodic images are removed by this study's own solution of Komsa and Pasquarello's model for layered dielectrics. The single points are only of the charges that HSE06 holds. So small a cell can't show a shallow level. A layer's band edges are calculated apart, in the same functional on a k-mesh, and lined up by the potential at its inner atoms. They are the bulk material's, and lack a thin layer's confinement, though a monolayer's are those of the lone sheet. A crystal's have r²SCAN's shift from spin–orbit coupling, which nothing else has, and a glass's lie in the tails of its bands. No energy has vibrations or temperature.", "known_errors": "Against 10 measured activation energies of H₂'s reaction with dangling bonds and of the H's loss, with zero-point terms, HSE06 was 0.35 eV off on average (16% of their size). That missed our marks, but beat predicting no change between like cases. The others' mean misses were: HISS 0.36 eV (17%), r²SCAN 0.39 eV (18%). At the Si and Ge of a channel, its barriers counted from H₂ in the gas were on average 0.33 eV too low (21%), and its energies to free an H atom 0.48 eV too high (18%). Some of the measured barriers count from H₂ dissolved in the oxide, which could move that first error by 0.1 eV (6%) either way. Those are all in Si, SiGe, SiC or SiO₂, and no other material's, passivant's or step's energy was checked. r²SCAN's anharmonic X–H stretches were on average 2.6% from 12 measured ones, some of them on free surfaces. That failed our check, as it did no better between like cases than predicting no change. Against 10 measured levels of dangling bonds at Si and SiC under SiO₂, HSE06 was 0.58 eV off on average (28% of the gap). That failed our check, as it did no better between like cases than predicting no change. On Si its +1/0 levels were on average 0.31 eV too low (28%), and its 0/−1 levels 0.13 eV too high (12%). On SiC those of a C adatom over a second-layer C, which may not be the measured centre, were 2.01 eV too high (62%). Against 46 measured levels of main-group defects in bulk crystals, placed in the middle of such stacks' channels, HSE06 gave a value for 43, and was 0.13 eV off on average (7% of the gap). That missed our marks, but beat predicting no change between like cases. Against 24 measured levels of transition metals placed likewise, HSE06 was 0.18 eV off on average (13% of the gap). That passed our check. Against 9 measured levels in insulators, which are less surely assigned, HSE06 gave a value for 7, and was 0.54 eV off on average (8% of the insulator's calculated gap), mostly too low. That missed our marks, but beat predicting no change between like cases. Against 36 measured valence offsets at insulators, HSE06 was 0.73 eV off on average (36% of their size), mostly too low. That missed our marks, but beat predicting no change between like cases. HSE06's isotropic hyperfine couplings were a median of 22% from 9 measured ones. That missed our marks, but beat predicting no change between like cases. A 4×4 k-mesh moved r²SCAN's formation energies of seven defects by up to 0.03 eV (about 1%) in a stack on Si that is 12 Å wide, and a Si vacancy's by 0.18 eV (about 5%) in one of 11 Å. The search for forms had one round unless the method says two, and it can miss a lower one, above all in a glass. After one round, a harder search put some charge over 0.1 eV lower in r²SCAN in 18 of 70 random defects, by 0.55 eV on average (19% of those formation energies) and up to 1.3. After two, a third round did so in 8 of 50 others, by 0.47 eV on average (23% of those formation energies) and up to 1.0. A state with fewer than two unpaired electrons had our DFT code's light search for lower electronic states, and its standard one lowered none of 180 such states. In 139 defects, VASP's r²SCAN levels on the same structures differed by 0.02 eV on average (0.8% of the first layer's HSE06 gap). In 73 cases drawn at random, a wider search from another seed found a passivated form over 0.1 eV lower in r²SCAN for 21, by up to 3.44 eV (74% of its binding energy). In 69 cases, VASP's r²SCAN binding energy on the same structures differed by 0.03 eV on average (0.5%).", "notes": ["The stack was built round an H atom at this site, so a larger passivant may have less room than one that was there as the insulator grew.", "In each charge the search preferred forms in which the passivant stays as a cap on that atom. One with other bonds can be lower.", "Bare: At a level outside the gap of Si₀.₇₅Ge₀.₂₅, one of the two charges would in time give its carrier to those bands. It stays at the defect here, since this thin cell's gap is wider or its own atoms hold it.", "With the passivant: No other charge was run, as no form had an orbital at the defect that could take one in that range. This cell can't show a shallow level."], "conventions": "Edges, levels and orbitals count from each functional's own valence edge of Si₀.₇₅Ge₀.₂₅, where that layer comes nearest to the bare defect. A built-in field makes that edge vary with depth, which moves any energy that changes the charge. A binding energy is what it takes to remove the passivant, and a reaction energy is negative where passivation gives energy off. An energy at an edge or at mid-gap has the Fermi level there in Si₀.₇₅Ge₀.₂₅, and each defect in its lowest held charge. Atoms keep their numbers in the clean stack, added ones follow those, and z runs across the layers. Each near atom is at its periodic image nearest the defect, so a bond may cross the cell's edge. An IAO charge is an atom's charge in our DFT code's intrinsic atomic orbitals.", "band_edges_eV": {"HSE06": {"Si₀.₇₅Ge₀.₂₅": {"valence": 0.0, "conduction": 0.91}, "amorphous SiO₂": {"valence": -4.39, "conduction": 3.08}}, "HISS": {"Si₀.₇₅Ge₀.₂₅": {"valence": 0.0, "conduction": 1.17}, "amorphous SiO₂": {"valence": -4.91, "conduction": 3.64}}, "TASK": {"Si₀.₇₅Ge₀.₂₅": {"valence": 0.0, "conduction": 0.84}, "amorphous SiO₂": {"valence": -4.13, "conduction": 4.37}}, "r²SCAN": {"Si₀.₇₅Ge₀.₂₅": {"valence": 0.0, "conduction": 0.57}, "amorphous SiO₂": {"valence": -3.77, "conduction": 2.59}}, "G₀W₀ from HSE06, in the bulk crystal, on HSE06's scale, with no like correction to the defect's levels": {"known_error": "G₀W₀'s edges aren't shown to be better than the hybrids'. It has no vertex terms or vibrations, its gap of Si is 1.41 eV, or 26% over the 1.12 measured at room temperature, and a start from r²SCAN made seven crystals' gaps 6 to 15% narrower.", "Si₀.₇₅Ge₀.₂₅": {"valence": -0.55, "conduction": 0.63}}}, "binding_energy_eV": {"against a free Br atom": {"with both in charge 0": {"HSE06": 1.47, "HISS": 1.47, "r²SCAN": 1.66}, "at the valence edge": {"HSE06": 1.16, "HISS": 1.05, "r²SCAN": 1.6}, "at mid-gap": {"HSE06": 1.47, "HISS": 1.47, "r²SCAN": 1.66}, "at the conduction edge": {"HSE06": 1.47, "HISS": 1.47, "r²SCAN": 1.66}}}, "reaction_energy_at_mid-gap_eV": {"exchanging atoms with Br₂ molecules": {"HSE06": -0.33, "HISS": -0.41, "r²SCAN": -0.51}, "from HBr, giving off 1/2 H₂": {"HSE06": 0.21, "HISS": 0.16, "r²SCAN": 0.02}}, "effect on the gap of Si₀.₇₅Ge₀.₂₅": {"bare, it has a deep level in the gap; with the passivant, it is neutral across the gap": ["HSE06", "HISS", "r²SCAN"]}, "lowest_held_charges_as_the_Fermi_level_rises_through_that_gap": {"bare": {"HSE06": ["+1", "0"], "HISS": ["+1", "0"], "TASK": ["+1", "0"], "r²SCAN": ["+1", "0"]}, "passivated": {"HSE06": ["0"], "HISS": ["0"], "r²SCAN": ["0"]}}, "charge_transition_levels_eV": {"bare": {"+1/0": {"HSE06": 0.31, "HISS": 0.42, "TASK": 0.11, "r²SCAN": 0.06}, "0/−1": {"HSE06": 1.05, "HISS": 1.46, "TASK": 1.04, "r²SCAN": 0.9}}, "passivated": "No deep level was found."}, "agreement_of_the_functionals": {"spread_of_the_binding_energy_at_mid-gap": "0.19 eV, or 13% of HSE06's binding energy", "all_give_the_reaction_with_the_elements_one_sign": true, "all_give_one_effect_on_the_gap": true}, "bare_at_mid-gap_in_HSE06": [{"charge": "0", "net_spin_moment_mu_B": 1, "atoms": [{"atom": "Si1", "bonds_angstrom": {"O154": 1.634, "Si10": 2.321, "Si9": 2.327}, "bond_angles_degrees": [109.9, 110.3, 117.2], "iao_charge": 0.55, "iao_charge_in_the_clean_stack": 0.69}], "largest_move_of_a_host_atom_angstrom": {"within 5 Å": 0.39, "beyond": 0.07}, "hirshfeld_spins": {"Si1": 0.53}, "hyperfine_couplings_MHz": [{"atom": "Si1", "isotope": "Si-29", "isotropic": -474.5, "principal_values": [-604.9, -411.6, -407.0]}, {"atom": "Si22", "isotope": "Si-29", "isotropic": -43.3, "principal_values": [-53.4, -39.0, -37.5]}, {"atom": "O187", "isotope": "O-17", "isotropic": -42.9, "principal_values": [-51.1, -38.8, -38.7]}, {"atom": "Si9", "isotope": "Si-29", "isotropic": -32.5, "principal_values": [-42.6, -29.0, -25.9]}], "localised_orbitals": [{"eV": -0.06, "spin": "up", "filling": 1.0, "share_on_the_near_atoms": 0.81, "largest_shares": {"Si1": 0.41, "Si9": 0.08, "Si10": 0.07, "O154": 0.06}}], "included_correction_for_periodic_images_eV": 0.0}], "passivated_in_HSE06": [{"charge": "0", "net_spin_moment_mu_B": 0, "atoms": [{"atom": "Br209", "bonds_angstrom": {"Si1": 2.21}, "iao_charge": -0.18}, {"atom": "Si1", "bonds_angstrom": {"O154": 1.622, "Br209": 2.21, "Si9": 2.316, "Si10": 2.317}, "bond_angles_degrees": [82.8, 102.4, 107.9, 116.9, 119.5, 124.7], "iao_charge": 0.76, "iao_charge_in_the_clean_stack": 0.69}], "new_bonds_angstrom": {"Si1–Br209": 2.21}, "largest_move_of_a_host_atom_angstrom": {"within 5 Å": 0.47, "beyond": 0.16}, "included_correction_for_periodic_images_eV": 0.0, "near_atoms_angstrom": {"Si1": [-0.23, -0.91, 0.58], "Br209": [0.23, 0.91, -0.58], "O154": [-0.85, -1.89, -0.56], "Si9": [-1.47, 0.57, 1.86], "Si10": [1.48, -2.05, 1.65], "O187": [2.93, 0.81, -0.9], "O156": [-2.18, 2.51, -0.82], "Si6": [-2.91, 1.79, 0.44], "Si129": [-1.75, -2.33, -1.83], "Si17": [0.11, 2.02, 2.9], "O178": [1.42, 0.54, -3.19], "Si2": [3.15, 2.05, 0.18], "O207": [-0.31, 2.58, -2.81], "Si133": [2.88, 0.62, -2.51], "Si12": [1.48, 3.33, 1.4], "Si142": [0.19, 1.4, -3.79], "Si139": [-1.37, 3.4, -1.9], "Si22": [-2.76, -0.74, 3.22], "Si19": [0.07, -3.4, 2.99]}}], "higher_forms_with_the_passivant": {"charge 0": {"r²SCAN": [{"eV_higher": 0.05, "net_spin_moment_mu_B": 0, "new_bonds_angstrom": {"Si1–Br209": 2.22}}]}}, "run_times": ["r²SCAN relaxation in our DFT code, 11 runs (207 to 208 atoms): 37 to 151 s each on 16 vCPUs (AMD EPYC).", "search of the defect's forms with the learned potential PET-MAD, 3 runs (207 to 208 atoms): 125 to 243 s each on 16 vCPUs (AMD EPYC, Intel Xeon).", "r²SCAN single point with a search for lower states in our DFT code, 4 runs (207 to 208 atoms): 79 to 110 s each on 16 vCPUs (AMD EPYC).", "r²SCAN rough single points on the proposed forms in our DFT code, 4 runs (207 to 208 atoms): 13 to 98 s each on 16 vCPUs (AMD EPYC, AMD EPYC 9755, Intel Xeon Platinum 8488C).", "HSE06 relaxation in our DFT code, 4 runs (207 to 208 atoms): 206 to 392 s each on 16 vCPUs (AMD EPYC).", "HSE06 single point with a search for lower states in our DFT code, 2 runs (208 atoms): 31 to 34 s each on one H100.", "HSE06 relaxation in our DFT code (207 atoms): 24 s on one H200.", "HSE06 single point with a search for lower states in our DFT code, 3 runs (207 atoms): 31 to 36 s each on one H200.", "HISS single point with a search for lower states in our DFT code, 4 runs (207 to 208 atoms): 46 to 58 s each on one H200.", "TASK single point with a search for lower states in our DFT code, 4 runs (207 to 208 atoms): 87 to 117 s each on 16 vCPUs (AMD EPYC).", "r²SCAN relaxation in our DFT code, 4 runs (208 atoms): 11 to 13 s each on one H100.", "relaxations with a learned potential, and not DFT, 2 runs (208 atoms): 6 to 7 s each on one shared H100.", "r²SCAN single point with a search for lower states in our DFT code (208 atoms): 13 s on one H100.", "HSE06 relaxation in our DFT code (208 atoms): 15 s on one H100.", "HISS single point with a search for lower states in our DFT code (208 atoms): 55 s on one H100."]}